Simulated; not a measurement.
{"formula": "ErPO4", "space_group": "I4_1/amd", "property": "the optical frequencies, with the atoms that move in each", "method": {"name": "lattice dynamics at Γ, starting from the crystal as relaxed in rVV10", "program": "VASP 6.6.1", "run_in": "rVV10", "as_run": ["VASP calculated the vibrations at Γ from displacements in rVV10, for the relaxed crystal."], "in_general": "The harmonic frequencies at the zone centre of the primitive cell are calculated in the ground state's own method and magnetic order, for a metal or an insulator. They leave out the longitudinal shift, anharmonicity and the rest of the zone, so they can't show that a crystal is stable. Against 15 or more crystals' measurements, r²SCAN's and HSE06's highest frequency was typically 2 or 3% off, more if soft. Our DFT code gives the force constants, or VASP the forces on displaced atoms, from which our own scripts take them. The scripts impose the crystal's symmetry and the acoustic sum rule, and find the modes.", "caveats": ["Our PAW files hold the 4f electrons of Er in the core, as those of a trivalent ion, so its 4f moments and levels are left out unless a method treats that shell by name."]}, "notes": ["VASP calculated the vibrations at Γ from displacements in rVV10, for the relaxed crystal."], "values": {"lowest_optical_vibration_at_Γ_in_cm⁻¹": 109, "highest_vibration_at_Γ_without_the_longitudinal_shift_in_cm⁻¹": 998}, "structure": {"origin_choice": 2, "cell": {"a": 6.892, "c": 6.067}, "sites": [["Er", "4a", 0, 0.75, 0.125], ["P", "4b", 0, 0.25, 0.375], ["O", "16h", 0, 0.0737, 0.2139]], "relaxed_in": "rVV10", "starting_structure": "a measured one from the Crystallography Open Database"}, "notes_on_the_results": {"notes": ["Optical vibrations at Γ in cm⁻¹, each with the element that has the largest share of its kinetic energy: 109 (100% O), 127 (×2, 76% Er), 136 (95% Er), 178 (×2, 76% O), 196 (×2, 50% O), 224 (100% O), 255 (55% O), 295 (×2, 71% O), 302 (66% O), 306 (100% O), 328 (×2, 96% O), 394 (100% O), 462 (100% O), 486 (×2, 71% O), 533 (100% O), 544 (×2, 78% O), 605 (65% O), 628 (70% O), 928 (×2, 59% O), 931 (100% O), 944 (100% O), 959 (×2, 60% O), 996 (56% O), 998 (61% O). In a polar crystal these are the transverse frequencies.", "Each element's frequency in cm⁻¹, if one of its atoms moved in every primitive cell, all in step, with the other atoms held, as a root mean square over sites and directions: Er 150, P 692 and O 565. The root mean square of all the frequencies at Γ, with the three acoustic ones as zero, is 545 cm⁻¹."]}, "run_times": {"this_calculation": ["VASP, rVV10 forces in one displaced cell for Γ phonons, 8 runs (12 atoms, 4×4×4 k-mesh): 50 to 93 s each on 16 vCPUs, summing to 8.7 min."]}}